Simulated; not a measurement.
{"formula": "C13H4O2S5", "space_group": "P-1", "property": "refractive index and optical absorption", "method": {"name": "r²SCAN+rVV10 by independent particles, moved to HSE06's gap, without excitons, local fields, phonons or spin–orbit coupling", "program": "dft", "known_error": "In our tests on three crystals of molecules or rare-gas atoms the refractive index was 6 to 9% too high, partly because their relaxed cells are denser than the measured ones."}, "notes": ["Local fields, which are strong in a molecule or a molecular ion, would lower the index most along its bonds, and can halve the birefringence, though they hardly changed a carbonate's.", "The onsets rest on HSE06's gap, which is too narrow in such crystals, and leave out excitons, which lower a real edge and so take back much of that error, or reverse it. In our two tests, that gap lay 0.3 and 0.4 eV above the measured edge of absorption.", "Coordinates of k are in the reciprocal axes of the conventional cell."], "caution": "The crystal's structure or ground state is in some doubt; see the notes after the results.", "values": {"refractive_index_at_long_wavelengths": 2.19, "electronic_permittivity": 4.79, "refractive_index_at_589_nm": 2.37, "refractive_index_at_589_nm_by_polarisation": {"at 26° from a": 1.91, "at 22° from c": 2.48, "at 47° from b": 2.66}, "birefringence_at_long_wavelengths": 0.538, "birefringence_at_589_nm": 0.757, "abbe_number": null, "onset_of_direct_absorption_at_1_per_μm_eV": 1.65, "onset_above_band_gap_eV": 0.23, "onset_of_direct_absorption_at_10_per_μm_eV": 2.48, "direct_absorption_at_589_nm_per_μm": 4.7, "efficiency_of_an_ideal_solar_cell_0.5_μm_thick_by_direct_absorption_percent": 26.1}, "structure": {"cell": {"a": 7.631, "b": 7.574, "c": 12.131, "alpha": 79.18, "beta": 89.59, "gamma": 65.24}, "sites": [["C", "2i", 0.0423, 0.1374, 0.1267], ["C", "2i", 0.0592, 0.184, 0.0117], ["C", "2i", 0.0678, 0.5907, 0.1769], ["C", "2i", 0.0867, 0.6472, 0.0556], ["C", "2i", 0.1119, 0.2833, 0.777], ["C", "2i", 0.1187, 0.7415, 0.8256], ["C", "2i", 0.2319, 0.054, 0.9628], ["C", "2i", 0.2427, 0.1446, 0.5924], ["C", "2i", 0.2499, 0.1171, 0.8414], ["C", "2i", 0.2487, 0.5278, 0.0072], ["C", "2i", 0.2646, 0.5749, 0.8923], ["C", "2i", 0.2989, 0.8647, 0.4809], ["C", "2i", 0.3777, 0.977, 0.6569], ["H", "2i", 0.1556, 0.0069, 0.1783], ["H", "2i", 0.1299, 0.7775, 0.7358], ["H", "2i", 0.3605, 0.3975, 0.0597], ["H", "2i", 0.3905, 0.4803, 0.855], ["O", "2i", 0.1904, 0.4426, 0.2377], ["O", "2i", 0.3585, 0.9029, 0.0188], ["S", "2i", 0.1358, 0.3722, 0.6354], ["S", "2i", 0.1571, 0.1175, 0.4672], ["S", "2i", 0.2914, 0.7389, 0.3858], ["S", "2i", 0.4446, 0.7589, 0.6065], ["S", "2i", 0.4658, 0.9628, 0.7925]], "relaxed_in": "r²SCAN+rVV10", "starting_structure": "a measured one from the Crystallography Open Database"}, "ground_state": {"method": "r²SCAN+rVV10", "program": "dft", "energy_above_hull_meV_per_atom": 307, "magnetic_order": "none"}, "notes_on_the_results": {"notes": ["Every transition is moved up by 0.66 eV, which makes the least direct gap 1.43 eV, as in HSE06. That is also its band gap, to within 0.02 eV.", "The transition across r²SCAN+rVV10's least direct gap, at the zone-boundary point k = (0, 0.5, 0.5), is forbidden or nearly so: its Kane energy 2|p|²/m is under 0.01 eV. The first transition at that point whose mean Kane energy is 1 eV or more lies 3.02 eV higher.", "Some polarisation reaches 1 per μm at 1.47 eV, and at 2.06 eV all of them do, a spread of 0.60 eV. The first polarisation lies at 49° from b and the last at 17° from a, 82° apart. In between, the strongest absorption falls back to 1.8 per μm, at 1.84 eV.", "Up to 8 eV, the mean ε₂, smoothed by 0.1 eV, has 5 peaks, of which the lowest in energy and the most prominent are 1.3 at 2.4 eV, 5.2 at 3.3 eV, 3.5 at 4.7 eV and 4.0 at 5.6 eV.", "Light of 589 nm lies above the direct gap, so the index there is the real part of a complex one, which we haven't tested and which can change fast with the wavelength. The mean index doesn't rise from 656 nm to 486, where it is 2.43 and 2.24, so it has no Abbe number.", "Sunlight (AM1.5G) offers 32.4 mA/cm² above the band gap of 1.41 eV, of which a film 500 nm thick on a mirror, with no reflection at its front, absorbs 25.6. With only the radiative loss of a perfect absorber with that gap, a film's efficiency would be 26.1%.", "The remaining notes are on the crystal's structure and ground state.", "Its volume ends 6% smaller than in the measured structure from which it began. The calculation leaves out thermal and zero-point expansion.", "In our tests on crystals of molecules, so narrow a gap in r²SCAN+rVV10 was typically 25 to 40% narrower than HSE06's, which may itself be too narrow."]}, "run_times": {"this_property": ["HSE06 single point with band energies (48 atoms, 18 k-points, bands at 6 k-points): 68 s on 32 vCPUs (Intel Xeon).", "r²SCAN+rVV10 single point with independent-particle optics (48 atoms, 75 k-points, 235 bands, k·p interpolation between the k-points): 2.1 min on 16 vCPUs (Intel Xeon).", "r²SCAN+rVV10 single point with independent-particle optics (48 atoms, 75 k-points, 1 k-point for the optics, 60 empty bands): 44 s on 16 vCPUs (AMD EPYC).", "Together these used 82 vCPU-minutes."]}}